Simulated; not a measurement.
{"formula": "MgCuAs", "space_group": "P4/nmm", "property": "point defect", "of": {"defect": "Cu vacancy"}, "method": {"name": "HSE06 supercell at one k-point, with the atoms held where r²SCAN left them after a search in PBEsol, and corrected for its size", "program": "VASP 6.6.1, with our DFT code for the band gap and the permittivities, and pydefect 0.10.1 for the correction"}, "notes": ["A shallow level's depth isn't the hybrid's own, since the model takes its mass and permittivity from the study in r²SCAN.", "The remaining notes are on the crystal's structure and ground state.", "A real form can lie above another if it is made at high pressure or temperature. DFT can also misrank two forms, as r²SCAN puts rutile above anatase, and hcp Co above bcc."], "caution": "Some of these results are doubtful; see the notes after them.", "structure": {"origin_choice": 2, "cell": {"a": 3.961, "c": 6.266}, "sites": [["Mg", "2c", 0.25, 0.25, 0.3209], ["Cu", "2a", 0.75, 0.25, 0], ["As", "2c", 0.25, 0.25, 0.7466]], "relaxed_in": "r²SCAN", "starting_structure": "a calculated one from the Materials Project"}, "values": {"host_band_gap_eV": 0.23, "stable_charges": [0, -1], "transition_levels": [{"charges": "0/-1", "above_valence_band_eV": 0.0, "below_conduction_band_eV": 0.23, "kind": "shallow acceptor"}]}, "ground_state": {"method": "r²SCAN", "program": "our DFT code", "energy_above_hull_meV_per_atom": 22, "magnetic_order": "none"}, "notes_on_the_results": {"notes": ["Charges from +1 to −1 were calculated, in a supercell of 48 atoms whose images lie 10.1 Å apart. There, at one mean-value k-point, away from Γ, VASP relaxed seven defect structures with PBEsol, and then, with r²SCAN, the best at each charge that the defect held. A relaxation stops, often at its first step in the second functional, once it is predicted to gain under 4 meV more in the first or 8 meV in the second, and that gain is counted. One that runs out of steps may have up to 50 meV left. The size correction (after Kumagai and Oba) uses a static permittivity of 22 to 26 by axis, from our DFT code's perturbation theory with r²SCAN. That functional gives this crystal a direct gap of only 0.12 eV, so the permittivity is a rough one, from a coarse k-mesh that avoids the points of high symmetry.", "VASP then ran HSE06 on two of the defect's structures and on the perfect cell, with the atoms held. Those are the states that were stable in r²SCAN or might become so, and the hybrid hasn't tested any other charge. The valence-band top is the perfect cell's highest level, moved by r²SCAN's step from its k-point to the true top, and the gap of 0.2 eV is HSE06's by our DFT code.", "As the Fermi level rises through the gap, the defect's charge goes from 0 to −1. (0/−1) is shallow: no deeper state of its hole was found, and a hydrogen-like model with a calculated band mass of 0.26 free-electron masses binds it by under 0.01 eV. No positive state was found to be stable in the gap.", "Counting from the valence-band top, the study from r²SCAN's energies, in the same gap, has (0/−1) shallow, under 0.01 eV from the valence-band top by a hydrogen-like model.", "At a charge of −1, its 4 nearest As (at first 2.54 Å away) move about 0.05 Å inwards, its 4 nearest Cu (at first 2.80 Å away) move about 0.05 Å outwards, and its 4 nearest Mg (at first 2.82 Å away) move about 0.15 Å inwards.", "In HSE06 some of the charge is in a band at a charge of 0, so that state is left out.", "These further numbers aren't settled. A state at a charge of 0 isn't counted, since some of the charge is in a band. If it is counted, then by HSE06's own states, at 0 and −1, (0/−1) lies 0.50 eV inside the valence band. The energy of so spread a hole depends on the cell. At its one k-point, the perfect crystal's highest filled level lies 0.73 eV below the valence-band top, and the hole gains up to 0.17 eV by exchange with itself.", "The remaining notes are on the crystal's structure and ground state.", "Another structure of this formula, in space group Pnma, lies 7 meV per atom below the crystal.", "In r²SCAN, a gap as narrow as this crystal's is often half the real one, or less."], "on_the_method": {"known_error": "This sort of defect wasn't checked systematically, but donors' levels deeper than 0.1 eV were 0.3 eV from measured ones on average, and anion vacancies' 0.5 eV."}}, "run_times": {"this_property": ["Our DFT code, r²SCAN single point (6 atoms, 96 k-points): 6 s on 4 vCPUs (AMD EPYC).", "Our DFT code, HSE06 single point with band energies, 2 runs (6 atoms, 245 k-points, bands at 5 k-points): 74 s to 1.7 min each on 16 vCPUs (AMD EPYC).", "Our DFT code, r²SCAN single point with band energies (6 atoms, 216 k-points, bands at 4 k-points): 7 s on 4 vCPUs (AMD EPYC).", "Our DFT code, r²SCAN DFPT permittivity and Born charges with their ground state (6 atoms, 108 k-points): 3.4 min on 4 vCPUs (AMD EPYC).", "Our DFT code, r²SCAN DFPT Γ-point phonons with their ground state (6 atoms, 108 k-points): 4.2 min on 4 vCPUs (AMD EPYC).", "pydefect, finite-size charge corrections, 7 runs: 2 s each on 4 vCPUs (AMD EPYC), summing to 14 s.", "Its runs, timed or not, include those on the perfect crystal, and the semilocal search for the defect's structures."]}}